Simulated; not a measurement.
{"formula": "Y2CF2", "space_group": "P-3m1", "property": "Seebeck coefficient against doping and temperature", "of": {"carriers": "electrons"}, "method": {"name": "Boltzmann equation at a constant relaxation time, on HSE06's bands with spin–orbit coupling, as our own script fitted them to its levels and r²SCAN's", "program": "The DFT code and BoltzTraP2 26.3.1", "known_error": "In our only tests with gaps over 1 eV in r²SCAN, on three oxides and TiCoSb, whose gaps reach 2.2 eV, it fell short of all 14 measured coefficients, typically by a third."}, "notes": ["BoltzTraP2 interpolated the bands from 303 k-points that symmetry leaves distinct, and misses further points near the edges by about 1 meV.", "Each mass is that of one parabolic band with as many electrons and the same conductivity or Seebeck coefficient.", "The values without an axis are for grains of all orientations side by side.", "While one sign of carrier conducts, the coefficient depends on how the relaxation time changes with energy, and not on its length. The second set of values has scattering in proportion to the density of states, which in doped crystals missed measurements by more, nearly always falling short, and sometimes had the wrong sign.", "The highest power factor is sought among the dopings of 10¹⁷ to 10²¹ per cm³ that give the coefficient the carriers' own sign, and leave the Fermi level within 0.5 eV of the gap.", "Doping only moves the Fermi level in the static crystal's bands, which is crude at 10²¹ per cm³. Phonon drag and polarons are left out, and whether the crystal can be so doped or so heated isn't calculated.", "The remaining notes are on the crystal's structure and ground state.", "The gap in r²SCAN is typically 20 to 30% too narrow, by our tests."], "structure": {"cell": {"a": 3.664, "c": 6.322}, "sites": [["Y", "2d", "1/3", "2/3", 0.2141], ["C", "1a", 0, 0, 0], ["F", "2d", "1/3", "2/3", 0.6127]], "relaxed_in": "r²SCAN", "starting_structure": "a calculated one from the Open Quantum Materials Database"}, "values": {"net_doping_per_cm3": [1e+18, 1e+19, 1e+20, 1e+21], "seebeck_coefficient_microvolt_per_K": {"300 K": [-535, -339, -156, -43], "600 K": [-626, -429, -236, -84], "900 K": [-681, -483, -288, -120]}, "seebeck_coefficient_with_scattering_by_density_of_states_microvolt_per_K": {"300 K": [-484, -289, -117, -22], "600 K": [-575, -378, -189, -46], "900 K": [-627, -429, -235, -73]}, "seebeck_coefficient_by_axis_microvolt_per_K": {"a": {"300 K": [-536, -339, -157, -44], "600 K": [-628, -430, -238, -86], "900 K": [-684, -486, -291, -124]}, "c": {"300 K": [-533, -336, -153, -38], "600 K": [-621, -423, -230, -72], "900 K": [-669, -471, -275, -98]}}, "conductivity_over_relaxation_time_1e18_per_ohm_m_s": {"300 K": [0.05, 0.5, 5.0, 45], "600 K": [0.048, 0.48, 4.8, 44], "900 K": [0.046, 0.46, 4.6, 42]}, "conductivity_over_relaxation_time_by_axis_1e18_per_ohm_m_s": {"a": {"300 K": [0.06, 0.6, 5.9, 54], "600 K": [0.058, 0.58, 5.8, 54], "900 K": [0.056, 0.56, 5.6, 53]}, "c": {"300 K": [0.031, 0.31, 3.0, 25], "600 K": [0.029, 0.29, 2.8, 24], "900 K": [0.026, 0.26, 2.6, 22]}}, "fermi_level_above_the_conduction_band_bottom_eV": {"300 K": [-0.1, -0.03, 0.04, 0.24], "600 K": [-0.25, -0.13, 0.01, 0.23], "900 K": [-0.42, -0.24, -0.05, 0.21]}, "conductivity_mass_in_electron_masses": {"300 K": [0.56, 0.56, 0.57, 0.63], "600 K": [0.58, 0.58, 0.59, 0.65], "900 K": [0.61, 0.61, 0.61, 0.67]}, "seebeck_mass_in_electron_masses": {"300 K": [1.4, 1.4, 1.4, 1.4], "600 K": [1.4, 1.4, 1.4, 1.5], "900 K": [1.4, 1.4, 1.4, 1.5]}, "highest_power_factor_over_relaxation_time_1e10_W_per_m_K2_s": {"300 K": 12, "600 K": 34, "900 K": 61}, "doping_at_that_power_factor_per_cm3": {"300 K": 1e+20, "600 K": 4e+20, "900 K": 8e+20}, "seebeck_coefficient_at_that_power_factor_microvolt_per_K": {"300 K": -130, "600 K": -135, "900 K": -133}, "gap_of_these_bands_eV": 1.94}, "ground_state": {"method": "r²SCAN", "program": "dft", "energy_above_hull_meV_per_atom": 0, "magnetic_order": "none"}, "notes_on_the_results": {"notes": ["The bands are r²SCAN's, corrected by a fit to HSE06's own levels at 67 k-points. Near the edges the fit misses a point that is left out of it by about 1 meV, on average.", "The bands have a gap of 1.94 eV, against a gap of 1.43 eV in r²SCAN with spin–orbit coupling.", "Within 0.3 eV of their bottom, the conduction bands have minima at M (3 valleys). Valleys with a barrier of under 15 meV between them count as one."]}, "run_times": {"this_property": ["r²SCAN+SOC single point with band energies, 4 runs (5 atoms, 196 k-points): from 9 s (bands at 24 k-points) to 14 s (bands at 29 k-points) on 4 vCPUs, summing to 49 s.", "r²SCAN+SOC single point with band energies (5 atoms, 196 k-points, bands at 190 k-points): 6 s on 16 vCPUs (AMD EPYC).", "Gaussian-process model of a hybrid's correction to the bands, 3 runs: 1 to 2 s each on 4 vCPUs (AMD EPYC), summing to 5 s.", "HSE06+SOC single point with band energies, 2 runs (5 atoms, 144 k-points, light settings): 39 s (bands at 24 k-points) and 41 s (bands at 19 k-points) on 16 vCPUs (AMD EPYC).", "BoltzTraP2, band interpolation and Boltzmann transport (5 atoms, 4 bands, 303 irreducible k-points): 10 s on 4 vCPUs (AMD EPYC).", "BoltzTraP2, band interpolation and search for valleys (5 atoms, 4 bands, 303 irreducible k-points): 6 s on 4 vCPUs (AMD EPYC).", "Together these used 28 vCPU-minutes."]}}